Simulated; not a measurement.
{"formula": "Ca2MgWO6", "space_group": "P2_1/c", "property": "point defect", "of": {"defect": "Gd on Ca's site"}, "method": {"name": "HSE06 supercell at one k-point, with the atoms held where r²SCAN left them after a search in PBEsol, and corrected for its size, with the 4f electrons of Gd held in the core, as many as Gd³⁺ has", "program": "VASP 6.6.1, with our DFT code for the band gap and the permittivities, and pydefect 0.10.1 for the correction", "known_error": "This sort of defect wasn't checked systematically, but donors' levels deeper than 0.1 eV were 0.3 eV from measured ones on average, and anion vacancies' 0.5 eV; any level at which the 4f shell of Gd gains or loses an electron is missing, and so is any charge that needs one."}, "notes": ["Charges from +1 to −1 were calculated, in a supercell of 80 atoms whose images lie 10.8 Å apart. There, at one mean-value k-point, away from Γ, VASP relaxed ten defect structures with PBEsol, and then, with r²SCAN, the best at each charge that the defect held. A relaxation stops, often at its first step in the second functional, once it is predicted to gain under 4 meV more in the first or 8 meV in the second, and that gain is counted. One that runs out of steps may have up to 50 meV left. The size correction (after Kumagai and Oba) uses a static permittivity of 18 to 21 by axis.", "Only the nearest neighbours are listed, so longer bonds may be left out.", "In such a compound of W, HSE06's gap may be too wide as well as too narrow, and the levels' depths err with it.", "The remaining notes are on the crystal's structure and ground state.", "In a wide-gap oxide of Ti, V, Nb, Ta, Mo or W, the gap in r²SCAN is typically 0 to 15% below the measured edge of absorption, by our tests."], "caution": "Some of these results are doubtful; see the notes after them.", "values": {"host_band_gap_eV": 4.85, "stable_charges": [1, 0], "further_charges_may_be_stable": true, "transition_levels": [{"charges": "+1/0", "above_valence_band_eV": null, "below_conduction_band_eV": null}]}, "structure": {"cell": {"a": 5.402, "b": 5.556, "c": 9.396, "beta": 124.95}, "sites": [["Ca", "4e", 0.2362, 0.0509, 0.7478], ["Mg", "2a", 0, 0, 0], ["W", "2d", 0.5, 0, 0.5], ["O", "4e", 0.17, 0.1953, 0.4563], ["O", "4e", 0.2589, 0.7162, 0.4509], ["O", "4e", 0.3483, 0.0276, 0.2595]], "relaxed_in": "r²SCAN", "starting_structure": "a measured one from the Crystallography Open Database"}, "ground_state": {"method": "r²SCAN", "program": "our DFT code", "energy_above_hull_meV_per_atom": 0, "magnetic_order": "none"}, "notes_on_the_results": {"notes": ["VASP then ran HSE06 on three of the defect's structures and on the perfect cell, with the atoms held. Those are the states that were stable in r²SCAN or might become so, and the hybrid hasn't tested any other charge. The valence-band top is the perfect cell's highest level, moved by r²SCAN's step from its k-point to the true top, and the gap of 4.8 eV is HSE06's by our DFT code. These values leave out spin–orbit coupling, which narrows the ground state's gap by 0.08 eV.", "As the Fermi level rises through the gap, the defect's charge goes from +1 to 0. (+1/0) isn't settled: at a charge of 0, the study in r²SCAN, with self-interaction taken out, traps its electron, and the hybrid binds it less than that study does, and by under 0.6 eV if at all, on a structure from that study. It isn't known whether the defect can turn negative.", "Counting from the valence-band top, the study from r²SCAN's energies, in the same gap, has (+1/0) at 3.93 eV. That study's energy at a charge of 0 isn't plain r²SCAN's, whose self-interaction tends to spread a carrier. The trapped electron's energy is taken from its orbital, as calculated in the same structure without that carrier.", "At a charge of +1, it has 8 O at 2.30 to 2.66 Å, where Ca had 8 O at 2.33 to 2.73 Å.", "With self-interaction taken out, the study in r²SCAN traps an electron 0.91 eV from the conduction-band bottom, at a charge of 0. Methods can differ by half an eV or more on such a carrier, even on one structure.", "The 4f electrons of Gd are held in the core, so any band edge, level or trapping that they would bring is left out. At a charge of −1 the extra electrons spread widely from each of the search's usual starting structures that settled in PBEsol, whose conduction band lies too low. So four distorted starting structures were relaxed again at a k-point where that band lies 0.06 eV higher. None gave a settled structure with those electrons localised in the gap. A DX centre isn't ruled out.", "These further numbers aren't settled. A state at a charge of 0 isn't counted, since a carrier is bound less than in r²SCAN with its self-interaction taken out. If it is counted, then by HSE06's own states, at +1 and 0, (+1/0) lies 0.57 eV below the conduction-band bottom.", "No starting structure put a second electron into the first one's distortion, so a state with two may lie lower than any here, which would deepen its level or add one."]}, "run_times": {"this_property": ["Our DFT code, r²SCAN single point (20 atoms, 36 k-points): 10 s on 4 vCPUs (AMD EPYC).", "Our DFT code, HSE06 single point with band energies (20 atoms, 24 k-points, bands at 4 k-points): 66 s on 16 vCPUs (AMD EPYC).", "Our DFT code, r²SCAN single point with band energies (20 atoms, 90 k-points, bands at 4 k-points): 12 s on 4 vCPUs (AMD EPYC).", "Our DFT code, r²SCAN DFPT Γ-point phonons, permittivity and Born charges with their ground state (20 atoms, 36 k-points, further k-points of its own for the field's response): 56 s on 16 vCPUs (AMD EPYC).", "pydefect, finite-size charge corrections, 18 runs: 2 to 4 s each on 4 vCPUs, summing to 52 s.", "Its runs, timed or not, include those on the perfect crystal, and the semilocal search for the defect's structures."]}}